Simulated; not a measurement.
{"formula": "Ba3Pd4In2", "space_group": "C2/m", "property": "optical response and colour of a metal", "method": {"name": "r²SCAN", "program": "dft", "known_error": "In our tests on 21 metals, its reflectance near 633 nm missed the measured one by 4 percentage points in the median, but by 19 to 28 in copper, TiN and AuAl₂, and in an earlier test by 38 in VN."}, "notes": ["The spectrum is that of independent particles, without local fields or spin–orbit coupling. The free electrons' damping isn't calculated, but taken as 0.1 eV. The transitions between bands are smeared by 0.1 eV, and their lifetimes, which would smooth peaks and dips, are left out.", "A reflectance is a flat surface's at normal incidence, and the colour is that of its mirror reflection in daylight. They and ε are means over polarisations. The film is free-standing and has that mean ε, and the sunlight is AM1.5G. The sphere is far smaller than the wavelength, and a value for a range is a mean over photon energy.", "The lowest plasmon is taken as the first energy at which ε₁ rises through zero with an ε₂ under 2, or under 5 if that zero is sharp. The strongest peak of energy loss can lie far higher. Over 8 eV ε₁ often grazes zero, so the plasmon can be many eV wide, and another zero could have counted. Its energy hasn't been tested against measurement."], "structure": {"cell": {"a": 11.615, "b": 4.677, "c": 9.226, "beta": 100.28}, "sites": [["Ba", "2a", 0, 0, 0], ["Ba", "4i", 0.3758, 0, 0.6142], ["Pd", "4i", 0.0856, 0, 0.6424], ["Pd", "4i", 0.2626, 0, 0.9135], ["In", "4i", 0.3199, 0, 0.2135]], "relaxed_in": "r²SCAN", "starting_structure": "a calculated one from the Alexandria database"}, "values": {"unscreened_plasma_energy_of_free_electrons_eV": 3.23, "least_unscreened_plasma_energy_over_polarisations_eV": 1.98, "polarisation_of_plasmon_and_onset": "in the direction in which the crystal conducts best", "lowest_plasmon_eV": 8.75, "interband_onset_eV": null, "reflectance_percent": {"450 nm": 43, "550 nm": 48, "633 nm": 51, "650 nm": 52}, "permittivity_at_633_nm": {"ε1": -3.3, "ε2": 9.9}, "interband_ε2": {"0.5 eV": 80, "0.75 eV": 39, "1 eV": 28, "1.25 eV": 20, "1.5 eV": 13, "2 eV": 9.6, "3 eV": 7.5, "5 eV": 4.2}, "plasmonic_quality_−ε1/ε2_at_633_nm": 0.34, "colour_CIELAB": {"L*": 75, "a*": 0, "b*": 6, "C*": 6}, "sunlight_absorbed_by_an_opaque_piece_percent": 43, "daylight_through_a_10_nm_film_percent": 43, "width_of_hyperbolic_range_eV": 0.0, "absorption_of_a_small_sphere_in_water_um2_per_um3": {"400 to 700 nm": 27, "700 to 1350 nm": 6.9}, "mean_interband_ε2_from_800_to_2500_nm": 32}, "ground_state": {"method": "r²SCAN", "program": "dft", "energy_above_hull_meV_per_atom": 12, "magnetic_order": "none"}, "notes_on_the_results": {"notes": ["The free electrons' plasma energy is 3.23 eV (4.2 along b, 3.1 at 33° from c and 2.0 at 22° from a). The plasmon is given for light polarised in the direction in which the crystal conducts best. That polarisation's ε₁ first rises through zero at 6.49 eV, but with an ε₂ of 2.4 that is too damped to count as a plasmon. With such a loss a zero counts only if its width is under a fifth of its energy, and this one's width is more than that energy. The lowest zero that is sharp, or has little loss, is the plasmon at 8.75 eV.", "Up to 8 eV, the mean ε₂ of the transitions between bands has a local peak of 3.6 at 6.4 eV. For light polarised in the direction in which the crystal conducts best, the ε₂ of the transitions between bands is already over 1 at 0.3 eV, the lowest energy that is looked at, so no onset is given. A clear window, in which it stays under 1 just above the plasmon, is looked for only where the plasmon lies under 5 eV.", "At 633 nm, by axis, ε is −7.7 + 9.1i along b, −4.9 + 12i at 29° from c and 2.6 + 8.9i at 19° from a. Depending on the polarisation, the reflectance runs from 36 to 63%, a contrast of 28 points by the unrounded values.", "The absorption of a small sphere of it in water has no strong, clear peak between 0.5 and 5 eV, but rises to 102 μm² per μm³ by 5 eV. The sphere's plasmon needs ε₁ near −3.5 and a small ε₂.", "From 0.95 eV to 4.33 eV, ε₁ is negative for one polarisation and positive for another, and that is the widest of several such stretches. But to count as hyperbolic it has to be larger in size than ε₂ in both, and no such range is 0.05 eV wide. Within that stretch it comes nearest at 2.28 eV, where ε is −4.4 + 7.3i along b and 4.1 + 8.5i at 20° from a."]}, "run_times": {"this_property": ["r²SCAN single point with independent-particle optics (9 atoms, 240 k-points, 168 bands, k·p interpolation between the k-points): 2.9 min on 4 vCPUs (AMD EPYC)."]}}